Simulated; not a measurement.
{"formula": "Bi2CdHfO6", "space_group": "R3", "property": "spin–orbit splittings at the band edges", "method": {"name": "r²SCAN with spin–orbit coupling", "program": "dft", "known_error": "In our tests on 11 semiconductors with no atom heavier than tellurium, r²SCAN's split-off energies were typically 5% under the measured ones (in Carrier and Wei, arXiv:cond-mat/0403409), while its gaps are usually too narrow, and its spin splittings have had only one test against measurement (Sakano et al., arXiv:1205.3005)."}, "notes": ["The bands, and so the gap, were made self-consistent with spin–orbit coupling, with no atom moved.", "Coordinates of k are in the reciprocal axes of the conventional cell.", "The remaining notes are on the crystal's structure and ground state.", "With spin–orbit coupling a gap in r²SCAN is usually too narrow, so it needn't be nearer the real one than the gap without."], "structure": {"cell": {"a": 5.886, "c": 14.72}, "sites": [["Bi", "3a", 0, 0, 0], ["Bi", "3a", 0, 0, 0.4991], ["Cd", "3a", 0, 0, 0.2213], ["Hf", "3a", 0, 0, 0.7117], ["O", "9b", 0.0844, 0.3459, 0.7703], ["O", "9b", 0.0867, 0.6987, 0.2749]], "relaxed_in": "r²SCAN", "starting_structure": "a calculated one from the Alexandria database"}, "values": {"r²SCAN_gap_without_the_coupling_eV": 3.41, "r²SCAN_gap_with_the_coupling_eV": 2.94, "valence_top_at": "near k = (0.37, −0.17, 1.42)", "conduction_bottom_at": "near k = (0.52, −0.38, 1.02)", "valence_spin_splitting_meV": 15, "conduction_spin_splitting_meV": 360, "conduction_spin_splitting_coefficient_α_eV_Å": 1.2}, "ground_state": {"method": "r²SCAN", "program": "dft", "energy_above_hull_meV_per_atom": 44, "magnetic_order": "none"}, "notes_on_the_results": {"notes": ["Without the coupling, the conduction edge at the zone-boundary point k = (0, 0.5, 1) has three levels within 1.33 eV. With it, the second pair of levels there lies 727 meV higher than the first, and the third 1.91 eV higher. The closest fit to one threefold level has a split-off energy of 1.27 eV, with the reverse of the coupling's sign in p orbitals. That doesn't count as a value, since levels so far apart may be unrelated, and fit by chance.", "Without the coupling, the valence edge isn't a threefold level that lies clear of the other bands, so it gets no split-off energy.", "Spins at the valence edge: the band's two branches lie 15 meV apart. The edge is a valley away from the k-points at which time reversal makes them meet, so it has no linear coefficient.", "Spins at the conduction edge: the band's two branches lie 359 meV apart. The edge lies 0.169 Å⁻¹ from the zone-boundary point k = (0, 0.5, 1), where time reversal makes them meet, and 105 meV lower than the band there. Near that point they part by 2αk, with a linear coefficient α of 1.18 eV Å roughly along [3 1 0], 0.19 roughly along [1 3 1], and next to nothing at right angles to both. The spins keep mostly to one axis, along [1 −2 3]. Their component along it makes up 97% of their squared length, with each direction of k weighted by its splitting squared. The points that are equivalent to it, or nearly, have other axes, and over them all the share is 88%. Rashba's pattern makes up 54% of the spins' squared length, with the same weights.", "The remaining notes are on the crystal's structure and ground state.", "Without spin–orbit coupling, a wide gap in r²SCAN of an oxide of Bi is typically within about 10% of the measured edge of absorption."]}, "run_times": {"this_property": ["r²SCAN+SOC single point with band energies (10 atoms, 4×4×4 k-mesh, with a search for the band edges over many further k-points): 35 s on 16 vCPUs (Intel Xeon)."]}}